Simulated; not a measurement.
{"formula": "Na3VB6O13", "space_group": "P2_12_12_1", "property": "a calculation that gave no result", "of": "the paramagnet's gap, local moments and mass enhancement, from its d electrons' repulsion", "method": {"name": "DFT+DMFT, starting from the crystal as relaxed in r²SCAN", "program": "Quantum ESPRESSO 7.5", "settings": {"double_counting": "following", "kelvin": 600, "anion_u": true}, "in_general": "Dynamical mean-field theory solves open d shells' density–density repulsion by quantum Monte Carlo, without magnetic order, spin–orbit coupling or correlations between atoms. It starts from DFT, with a fixed U lowering anions' p levels. U is from linear response (±0.5 eV), and J 70% of the atom's. Gaps are mostly within 1 eV of measurement (Fe₂O₃'s is nearly doubled), γ within about threefold. Some Mott insulators stay metallic. Its bands are r²SCAN's, or PBEsol's if that loop fails, lets a d count run away or loses a high spin. In our tests its gaps on r²SCAN's and PBEsol's bands differed by up to about 0.8 eV, either way. On r²SCAN's its γ was lower in 9 of 10 metals, typically by 15%, and so further below measurement in 8. On r²SCAN's bands over a third of the high-spin oxides of Mn, Fe and Co didn't settle, and so got no values. On PBEsol's, the fluoride MnF₂'s gap is 2 to 4 eV too narrow. Quantum ESPRESSO gives the bands and U. TRIQS gives the orbitals and lattice sums, and w2dynamics the Monte Carlo, which TRIQS repeats. Our own scripts run the loop, fit the self-energy, and derive gaps, masses and γ."}, "notes": ["Its times may leave out other runs that it had begun."], "structure": {"cell": {"a": 7.657, "b": 10.181, "c": 12.463}, "sites": [["Na", "4a", 0.1306, 0.0046, 0.0196], ["Na", "4a", 0.2326, 0.291, 0.2638], ["Na", "4a", 0.243, 0.7261, 0.2621], ["V", "4a", 0.0502, 0.989, 0.7466], ["B", "4a", 0.0327, 0.6299, 0.0778], ["B", "4a", 0.033, 0.3707, 0.0767], ["B", "4a", 0.094, 0.0014, 0.2741], ["B", "4a", 0.1972, 0.2739, 0.5056], ["B", "4a", 0.1997, 0.7261, 0.5047], ["B", "4a", 0.2258, 0.5015, 0.9424], ["O", "4a", 0.0259, 0.8439, 0.8027], ["O", "4a", 0.0293, 0.1174, 0.3111], ["O", "4a", 0.0436, 0.0992, 0.8432], ["O", "4a", 0.0353, 0.8846, 0.3138], ["O", "4a", 0.1066, 0.8395, 0.497], ["O", "4a", 0.1117, 0.5003, 0.0414], ["O", "4a", 0.1138, 0.1574, 0.4916], ["O", "4a", 0.122, 0.5169, 0.8442], ["O", "4a", 0.1561, 0.3856, 0.4484], ["O", "4a", 0.1663, 0.7285, 0.0761], ["O", "4a", 0.1696, 0.2737, 0.0794], ["O", "4a", 0.1746, 0.6207, 0.4372], ["O", "4a", 0.2243, 0.0013, 0.1978]], "relaxed_in": "r²SCAN", "starting_structure": "a measured one from the Crystallography Open Database"}, "notes_on_the_results": {"notes": ["In PBEsol without spin, the d shell of V has under 0.25 states in the nearest 1.5 eV of the filled bands or of the empty ones. That is this method's cut-off, so it finds no open shell to correlate."]}, "run_times": {"this_calculation": ["Quantum ESPRESSO, PBEsol ground state with its orbital projections (92 atoms): 4.4 min on 16 vCPUs (Intel Xeon)."]}}